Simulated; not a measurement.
{"formula": "Tl2HfI2Cl4", "space_group": "C2/m", "property": "band gap", "method": {"name": "HSE06, without phonons or spin–orbit coupling, but for the values that name the coupling", "program": "dft", "known_error": "In our tests on ten halides of Tl or Pb, HSE06 without spin–orbit coupling missed the measured gap by 0.3 eV on average, either way."}, "notes": ["The change that spin–orbit coupling makes to the gap is from HSE06 made self-consistent with it.", "In our tests on five halides of Tl or Pb, HSE06's gap with the coupling was 0.4 to 1.0 eV narrower than the measured one.", "Coordinates of k are in the reciprocal axes of the conventional cell."], "values": {"band_gap_eV": 3.74, "gap_type": "indirect", "valence_top_at": "zone-boundary point k = (1, 0, −0.5)", "conduction_bottom_at": "Γ", "least_direct_gap_eV": 3.88, "least_direct_gap_at": "zone-boundary point k = (1, 0, −0.5)", "band_gap_with_spin_orbit_eV": 3.54, "least_direct_gap_with_spin_orbit_eV": 3.66}, "structure": {"cell": {"a": 13.267, "b": 7.083, "c": 7.212, "beta": 123.44}, "sites": [["Tl", "4i", 0.249, 0, 0.8022], ["Hf", "2a", 0, 0, 0], ["I", "4i", 0.2562, 0, 0.3213], ["Cl", "8j", 0.0267, 0.2418, 0.7908]], "relaxed_in": "r²SCAN+rVV10", "starting_structure": "a calculated one from the Alexandria database"}, "ground_state": {"method": "r²SCAN+rVV10", "program": "dft", "energy_above_hull_meV_per_atom": 9, "band_gap_eV": 3.13, "band_gap_with_spin_orbit_eV": 2.93, "magnetic_order": "none"}, "run_times": {"this_property": ["HSE06 single point with band energies, 2 runs (9 atoms): 17 s (16 k-points, bands at 1 k-point) and 18 s (3×3×3 k-mesh, bands at 7 k-points) on 16 vCPUs (Intel Xeon).", "HSE06+SOC single point with band energies (9 atoms, 16 k-points, bands at 1 k-point): 84 s on 16 vCPUs (Intel Xeon).", "Together these used 32 vCPU-minutes."]}}